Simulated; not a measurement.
{"formula": "AlN", "space_group": "P6_3mc", "property": "a first look at the phonon spectrum and its stability", "method": {"name": "harmonic phonons in a learned potential, starting from the crystal as relaxed in r²SCAN", "program": "the learned potential PET-OMAD", "settings": {"potential": "PET-OMAD"}, "run_in": "PET-OMAD", "by_quantity": ["standard entropy: PET-OMAD, harmonic, on a structure that the potential relaxed and DFT didn't, at 298 K", "heat capacity: PET-OMAD, harmonic, at constant volume, on a structure that the potential relaxed and DFT didn't, at 298 K", "highest phonon at Γ without LO–TO splitting: PET-OMAD, harmonic, on a structure that the potential relaxed and DFT didn't"], "in_general": "The potential, and not DFT, relaxes the crystal. Force constants come from moving each atom in a supercell. A potential has no electric fields or spins, so the LO–TO splitting is missing. In PET-MAD, 14 of 217 non-magnetic crystals known at room temperature have imaginary modes, and nine in ten of the stable ones' entropies lie within 8% of measured ones (CRC Handbook; Robie and Hemingway, 1995). The potential gives the forces, and no DFT is run. Our own scripts relax the crystal, and find the force constants and frequencies at the calculated wavevectors. phonopy interpolates, and the scripts sum over its modes."}, "notes": ["Dispersion: every mode's frequency in cm⁻¹ along three lines from Γ, in the reciprocal axes of the conventional cell, up to the wave that doubles the primitive cell. A point with * is interpolated."], "structure": {"cell": {"a": 3.107, "c": 4.978}, "sites": [["Al", "2b", "1/3", "2/3", 0], ["N", "2b", "1/3", "2/3", 0.3816]], "relaxed_in": "r²SCAN", "starting_structure": "a measured one from the Crystallography Open Database"}, "values": {"has_no_imaginary_phonon_by_a_learned_potential": true, "lowest_optical_phonon_at_Γ_(negative_if_imaginary)_by_a_learned_potential_in_cm⁻¹": 225, "highest_phonon_at_Γ_without_the_LO_shift_by_a_learned_potential_in_cm⁻¹": 712, "lowest_phonon_among_the_waves_that_double_the_cell_(negative_if_imaginary)_by_a_learned_potential_in_cm⁻¹": 165, "most_imaginary_phonon_(negative_or_0_if_there_is_none)_by_a_learned_potential_in_cm⁻¹": 0, "top_of_the_phonon_spectrum_by_a_learned_potential_in_cm⁻¹": 856, "mean_phonon_frequency_by_a_learned_potential_in_cm⁻¹": 513, "ratio_of_the_lowest_phonon_gap's_upper_edge_to_its_lower_(1_if_there_is_no_gap)_by_a_learned_potential": 1.09, "zero-point_energy_by_a_learned_potential_in_meV_per_atom": 95.5, "vibrational_entropy_at_298_K_by_a_learned_potential_in_J/(K·mol_of_atoms)": 10.6, "harmonic_heat_capacity_at_298_K_by_a_learned_potential_in_J/(K·mol_of_atoms)": 15.3}, "notes_on_the_results": {"notes": ["Harmonic phonons in the learned potential PET-OMAD, which learned PBEsol, from moving each atom in a supercell at least 12 Å across. The potential itself relaxed the crystal, to 10.46 Å³ per atom, and every value here is for that structure, which DFT didn't relax. The potential has no electric fields, so a polar insulator's LO–TO splitting is missing, and the top of its spectrum may be too low.", "Stability: no mode is imaginary at the wavevectors that were calculated, and the interpolation finds none between them, though it can miss a weak instability to a uniform strain.", "At Γ the optical modes are at 225 (×2), 538, 613, 650 (×2), 660 (×2) and 712 cm⁻¹. The whole spectrum's top is 856 cm⁻¹.", "On the zone's boundary, where a wave doubles the cell, the lowest mode at each point is 165 cm⁻¹ at A, 217 cm⁻¹ at M and 267 cm⁻¹ at L. The softest has 68% of its kinetic energy on Al and 32% on N, and moves the atoms mostly perpendicular to c.", "Branches, with each element's share of their kinetic energy: 6 from 0 to 562 cm⁻¹ (78% Al, 22% N); 6 from 613 to 856 cm⁻¹ (78% N, 22% Al). The gap between them is 51 cm⁻¹ wide, and the frequency of its upper edge is 1.09 times that of its lower edge.", "The mean frequency is 513 cm⁻¹. By element it is 423 for Al and 604 for N. At 298 K the root-mean-square displacement along one axis, averaged over all directions, is 0.058 Å for Al and 0.060 Å for N.", "The zero-point energy is 95.5 meV per atom, and the vibrational free energy, with it, is 84 meV per atom at 298 K, 29 at 600 K and −96 at 1000 K. At 298 K the entropy is 10.6 and the heat capacity at constant volume 15.3 J/(K·mol of atoms), which is 61% of 3R. These leave out anharmonicity, thermal expansion and any part of the electrons or spins.", "Along (ζ, 0, 0), ζ = 0: 0 (×3), 225 (×2), 538, 613, 650 (×2), 660 (×2), 712; ζ = 1/8*: 85, 88, 164, 239, 285, 523, 614, 650, 662, 664, 710, 746; ζ = 1/4: 160, 174, 284, 311, 384, 493, 618, 652, 662, 665, 712, 845; ζ = 3/8*: 203, 252, 320, 409, 429, 507, 626, 652, 654, 662, 709, 820; ζ = 1/2: 217, 291, 326, 390, 493, 517, 635, 654, 664, 665, 718, 737.", "Along (ζ, ζ, 0), ζ = 0: as above; ζ = 1/6*: 199, 214, 318, 336, 397, 486, 620, 658, 665, 673, 711, 837; ζ = 1/4: 283, 305, 390, 391, 426, 494, 631, 639, 678, 685, 699, 760; ζ = 1/3*: 343 (×2), 353, 422, 460 (×2), 639 (×2), 681 (×2), 692, 719; ζ = 1/2: 217, 291, 326, 390, 493, 517, 635, 654, 664, 665, 718, 737.", "Along (0, 0, ζ), ζ = 0: as above; ζ = 1/8*: 47 (×2), 98, 222 (×2), 515, 651 (×2), 660 (×2), 695, 732; ζ = 1/4: 92 (×2), 180, 211 (×2), 477, 651 (×2), 658 (×2), 750, 820; ζ = 3/8*: 132 (×2), 192 (×2), 257, 424, 653 (×2), 657 (×2), 765, 857; ζ = 1/2: 165 (×4), 345 (×2), 654 (×4), 812 (×2)."]}, "run_times": {"this_calculation": ["The learned potential PET-OMAD, relaxation, and finite-displacement phonons in a supercell (256 atoms, 24 displacements): 30 s on 4 vCPUs (AMD EPYC).", "phonopy, phonon spectrum and thermal properties from given force constants (4 atoms): 2 s on 4 vCPUs (Intel Xeon).", "phonopy, phonon dispersion from given force constants (4 atoms): 2 s on 4 vCPUs (Intel Xeon).", "Together these used 2.3 vCPU-minutes."]}}